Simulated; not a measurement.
{"formula": "Sc3Ir", "space_group": "Cmcm", "property": "Bader charges", "method": {"name": "r²SCAN, with Bader's analysis of an all-electron density by linearised augmented plane waves (LAPW), on the structure that was relaxed by PAW", "program": "The DFT code, after a first analysis in the DFT code", "known_error": "LAPW is used since a first analysis by PAW showed a very flat density between the atoms. There a small change of the density can create, remove or multiply the electrons outside the atoms, and the DFT code warns that even a small error or strain can change an atom's charge by over 1 e. We give no figure for LAPW's own error, and these values are for one functional, one volume and one k-mesh, and for its default basis. A larger basis can still change or remove a faint maximum."}, "notes": ["Sites are numbered by element in the order of the structure's list, and are given only where an element's atoms differ by 0.05 e or more.", "A Bader charge is not an oxidation state: in a salt it's usually smaller, and in an alloy it also counts how the atoms share the space.", "Our own script averages the atoms' charges, and gives any maximum of the density on a bond between two like atoms of a non-metal or metalloid to those atoms.", "Electrons between the atoms, as in an electride, count as an atom's unless the density has a maximum there.", "The values leave out spin–orbit coupling."], "caution": "The crystal's structure or ground state is in some doubt; see the notes after the results.", "values": {"mean_charges_e": {"Sc": 1.07, "Ir": -3.21}, "charges_of_unlike_sites_e": {"Sc1": 1.15, "Sc2": 1.03}, "mean_basin_volumes_Å3": {"Sc": 16.1, "Ir": 37.0}}, "structure": {"cell": {"a": 3.638, "b": 11.078, "c": 8.464}, "sites": [["Sc", "4c", 0, 0.0659, 0.25], ["Sc", "8f", 0, 0.3598, 0.0645], ["Ir", "4c", 0, 0.7431, 0.25]], "relaxed_in": "r²SCAN", "starting_structure": "a calculated one from the Alexandria database"}, "ground_state": {"method": "r²SCAN", "program": "dft", "energy_above_hull_meV_per_atom": 73, "magnetic_order": null}, "notes_on_the_results": {"notes": ["LAPW finds no maxima of the density that belong to no atom, but a small change of the density could create some.", "A run by PAW on the same build, with a cutoff of 700 eV, has no electrons outside the atoms, and the same charges within 0.01 e.", "The remaining notes are on the crystal's structure and ground state.", "Another structure of this formula, one built by analogy with a form of Lu₃Ir, in space group Pnma, lies 37 meV per atom below the crystal."]}, "run_times": {"this_property": ["r²SCAN single point with Bader charges (8 atoms, 576 k-points): 27 s on 4 vCPUs (AMD EPYC).", "r²SCAN all-electron LAPW single point with Bader charges (8 atoms, 576 k-points): 2.7 min on 4 vCPUs (Intel Xeon).", "r²SCAN single point with Bader charges (8 atoms, 576 k-points, 700 eV cutoff): 35 s on 4 vCPUs (Intel Xeon).", "Together these used 15 vCPU-minutes."]}}